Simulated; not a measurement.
{"formula": "Zn3P2S8", "space_group": "P-3m1", "property": "Bader charges", "method": {"name": "r²SCAN, with Bader's analysis of the density", "program": "our DFT code", "known_error": "In our tests on over 100 crystals, our DFT code's and VASP's mean charges of an element differed by 0.01 e in the median, and by about 0.3 e at most, in perchlorates, where our DFT code's match a calculation with all the electrons."}, "notes": ["Sites are numbered by element in the order of the structure's list, and are given only where an element's atoms differ by 0.05 e or more.", "A Bader charge is not an oxidation state: in a salt it's usually smaller, and in an alloy it also counts how the atoms share the space.", "Our own script averages the atoms' charges, and gives any maximum of the density on a bond between two like atoms of a non-metal or metalloid to those atoms.", "The remaining notes are on the crystal's structure and ground state.", "The gap in r²SCAN is typically 20 to 30% too narrow, by our tests."], "structure": {"cell": {"a": 7.564, "c": 5.698}, "sites": [["Zn", "3e", 0.5, 0, 0], ["P", "2d", "1/3", "2/3", 0.3819], ["S", "2d", "1/3", "2/3", 0.7404], ["S", "6i", 0.1874, 0.8126, 0.2479]], "relaxed_in": "r²SCAN", "starting_structure": "a calculated one from the Open Quantum Materials Database"}, "values": {"mean_charges_e": {"Zn": 1.05, "P": 1.52, "S": -0.77}, "charges_of_unlike_sites_e": {"S1": -0.85, "S2": -0.75}, "mean_basin_volumes_Å3": {"Zn": 11.3, "P": 10.3, "S": 27.8}}, "ground_state": {"method": "r²SCAN", "program": "our DFT code", "energy_above_hull_meV_per_atom": 83, "magnetic_order": "none"}, "notes_on_the_results": {"notes": ["The remaining notes are on the crystal's structure and ground state.", "The crystal lies 83 meV per atom above another structure of this formula, a measured one (COD 1531661) in space group P-4n2."]}, "run_times": {"this_property": ["Our DFT code, r²SCAN single point with Bader charges (13 atoms, 175 k-points): 26 s on 4 vCPUs (Intel Xeon)."]}}